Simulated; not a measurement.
{"formula": "Ag3ZnCr8Se16", "space_group": "R3m", "property": "magnetic moments under pressure", "method": {"name": "r²SCAN, from cells of slightly less and more volume with the shape and atoms relaxed, at 0 K", "program": "dft", "known_error": "In our tests of r²SCAN on three strongly magnetic metals, the net moment's fall with pressure was within 12% of the measured one in two of them, but three times too small in YFe₂, and in 29 crystals whose d ln m/d ln V was 1 or more, another meta-GGA found no magnetic order in half, and typically differed by a factor of two in the rest."}, "notes": ["The remaining notes are on the crystal's structure and ground state.", "Without a U, r²SCAN can turn an insulating sulfide or selenide with moments into a metal, as r²SCAN did GaV₄S₈ in our tests, though most such metals had no gap in HSE06 either.", "r²SCAN can give a metal moments that are too large, or that the real one lacks, and can choose the wrong order."], "values": {"log_moment_slope_with_log_volume": 0.58, "hydrostatic_bulk_modulus_GPa": 73.3}, "structure": {"cell": {"a": 7.52, "c": 36.901}, "sites": [["Ag", "3a", 0, 0, 0], ["Ag", "3a", 0, 0, 0.1252], ["Ag", "3a", 0, 0, 0.4991], ["Zn", "3a", 0, 0, 0.6244], ["Cr", "3a", 0, 0, 0.3125], ["Cr", "3a", 0, 0, 0.8125], ["Cr", "9b", 0.1655, 0.8345, 0.896], ["Cr", "9b", 0.1667, 0.8333, 0.3948], ["Se", "3a", 0, 0, 0.1947], ["Se", "3a", 0, 0, 0.4299], ["Se", "3a", 0, 0, 0.6911], ["Se", "3a", 0, 0, 0.931], ["Se", "9b", 0.1485, 0.8515, 0.7678], ["Se", "9b", 0.1543, 0.8457, 0.2692], ["Se", "9b", 0.1843, 0.8157, 0.0225], ["Se", "9b", 0.1844, 0.8156, 0.523]], "relaxed_in": "r²SCAN", "starting_structure": "a guess, made by putting other elements into another crystal's structure, and relaxing or resizing it with learned potentials"}, "ground_state": {"method": "r²SCAN", "program": "dft", "energy_above_hull_meV_per_atom": 2, "magnetic_order": "ferromagnetic"}, "notes_on_the_results": {"notes": ["With 2% less and more volume (steps of 0.02 in ln V), and the shape and atoms relaxed, in the same magnetic order, the pressure changes by +1.54 and −1.40 GPa, which is a bulk modulus of 73.3 GPa. Each 1% of volume changes a by 0.33% and c by 0.34%.", "The integral of the spin density's size, which is 1.07 μB per atom, changes by −1.15% when squeezed and by +1.18% when stretched, so d ln m/d ln V is 0.58. The net moment changes by −0.007 and +0.001 μB per formula unit.", "The remaining notes are on the crystal's structure and ground state.", "The ground state's Fermi level lies about 0.5 eV below a gap of about 0.7 eV, with 3 holes between them for every 28 atoms."]}, "run_times": {"this_property": ["r²SCAN relaxation in a fixed cell, 5 runs (28 atoms, 196 k-points, spin-polarised): from 2.5 min (1 step) to 5.5 min (4 steps) on 16 vCPUs (Intel Xeon), summing to 20 min."]}}